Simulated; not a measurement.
{"formula": "C7H5Cl2FN2O3", "space_group": "P-1", "property": "refractive index and optical absorption", "method": {"name": "r²SCAN+rVV10 by independent particles, moved to HSE06's gap, without excitons, local fields, phonons or spin–orbit coupling", "program": "dft", "known_error": "In our tests on three crystals of molecules or rare-gas atoms the refractive index was 6 to 9% too high, partly because their relaxed cells are denser than the measured ones."}, "notes": ["Local fields, which are strong in a molecule or a molecular ion, would lower the index most along its bonds, and can halve the birefringence, though they hardly changed a carbonate's.", "The onsets rest on HSE06's gap, which is too narrow in such crystals, and leave out excitons, which lower a real edge and so take back much of that error, or reverse it. In our two tests, that gap lay 0.3 and 0.4 eV above the measured edge of absorption.", "Coordinates of k are in the reciprocal axes of the conventional cell.", "The remaining notes are on the crystal's structure and ground state.", "In a crystal of molecules, the gap in r²SCAN+rVV10 was typically 35 to 45% narrower than by G₀W₀ in our tests."], "structure": {"cell": {"a": 6.928, "b": 7.521, "c": 8.856, "alpha": 87.72, "beta": 80.5, "gamma": 72.69}, "sites": [["C", "2i", 0.0615, 0.2612, 0.3807], ["C", "2i", 0.1653, 0.4236, 0.1638], ["C", "2i", 0.1769, 0.5909, 0.0957], ["C", "2i", 0.2607, 0.1438, 0.4254], ["C", "2i", 0.2692, 0.592, 0.9424], ["C", "2i", 0.3207, 0.2631, 0.9459], ["C", "2i", 0.3412, 0.4184, 0.8651], ["H", "2i", 0.0079, 0.1798, 0.3066], ["H", "2i", 0.0513, 0.6998, 0.5155], ["H", "2i", 0.2526, 0.8653, 0.9359], ["H", "2i", 0.3924, 0.7399, 0.7769], ["H", "2i", 0.3745, 0.9287, 0.5387], ["O", "2i", 0.0772, 0.4305, 0.3116], ["O", "2i", 0.2402, -0.0014, 0.5053], ["O", "2i", 0.4223, 0.1829, 0.3928], ["N", "2i", 0.2363, 0.2612, 0.0898], ["N", "2i", 0.284, 0.75, 0.8707], ["Cl", "2i", 0.0788, 0.7982, 0.1966], ["Cl", "2i", 0.4461, 0.4064, 0.6745], ["F", "2i", 0.3924, 0.0975, 0.8743]], "relaxed_in": "r²SCAN+rVV10", "starting_structure": "a measured one from the Crystallography Open Database"}, "values": {"refractive_index_at_long_wavelengths": 1.76, "electronic_permittivity": 3.09, "refractive_index_at_589_nm": 1.79, "refractive_index_at_589_nm_by_polarisation": {"at 21° from a": 1.57, "at 37° from b": 1.85, "at 44° from c": 1.94}, "birefringence_at_long_wavelengths": 0.339, "birefringence_at_589_nm": 0.379, "abbe_number": 28, "onset_of_direct_absorption_at_1_per_μm_eV": 4.95, "onset_above_band_gap_eV": 0.08, "onset_of_direct_absorption_at_10_per_μm_eV": 5.22, "direct_absorption_at_589_nm_per_μm": 0, "efficiency_of_an_ideal_solar_cell_0.5_μm_thick_by_direct_absorption_percent": 0.0}, "ground_state": {"method": "r²SCAN+rVV10", "program": "dft", "energy_above_hull_meV_per_atom": 223, "magnetic_order": "none"}, "notes_on_the_results": {"notes": ["Every transition is moved up by 0.94 eV, which makes the least direct gap 4.88 eV, as in HSE06. That is also its band gap, to within 0.02 eV.", "The transition across r²SCAN+rVV10's least direct gap, at the zone-boundary point k = (0, 0, 0.5), is weak: its Kane energy 2|p|²/m is 0.19 eV, as a mean over polarisations. That is summed over the 2 transitions within about 0.03 eV of the lowest. The first transition at that point whose mean Kane energy is 1 eV or more lies 0.46 eV higher.", "Some polarisation reaches 1 per μm at 4.89 eV, and at 5.25 eV all of them do, a spread of 0.36 eV. The first polarisation lies at 50° from c and the last at 26° from a, 73° apart.", "Up to 12 eV, the mean ε₂, smoothed by 0.1 eV, has peaks of 5.7 at 5.6 eV, 2.6 at 8.4 eV, 2.6 at 10.9 eV and 2.5 at 11.5 eV."]}, "run_times": {"this_property": ["HSE06 single point with band energies (40 atoms, 18 k-points, bands at 7 k-points): 31 s on 16 vCPUs (AMD EPYC).", "r²SCAN+rVV10 single point with independent-particle optics (40 atoms, 48 k-points, 184 bands, k·p interpolation between the k-points): 35 s on 16 vCPUs (AMD EPYC).", "r²SCAN+rVV10 single point with independent-particle optics (40 atoms, 48 k-points, 1 k-point for the optics, 63 empty bands): 25 s on 16 vCPUs (AMD EPYC).", "Together these used 24 vCPU-minutes."]}}